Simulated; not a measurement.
{"formula": "VO(PO4)", "space_group": "Cc", "property": "surface energy and band edges", "of": {"face": "(1 1 1)", "terminations": ["O, with P at 1.53 Å beneath it as cut", "2 O, with O at 0.67 Å beneath it as cut"]}, "method": {"name": "r²SCAN on a slab", "program": "dft"}, "notes": ["The cut isn't flat, but goes round some atoms.", "The cut breaks 4.1 V–O (1.86 to 1.89 Å) bonds per nm², for the two new faces together.", "The slab's two sides differ, so its energy and stress are their means, and any pair of numbers is in the order of the terminations.", "The slab is bare and stoichiometric. A learned potential (PET-OMat) chose its cut.", "The remaining notes are on the crystal's structure and ground state.", "In our tests on thirteen oxides of pentavalent V, the gap in r²SCAN was from 13% narrower than the measured one to 30% wider, and more often wider."], "caution": "Some of these results are doubtful; see the notes after them.", "structure": {"cell": {"a": 7.241, "b": 6.946, "c": 7.253, "beta": 116.2}, "sites": [["V", "4a", 0, 0.2308, 0], ["P", "4a", 0.2084, 0.3753, 0.7094], ["O", "4a", 0.0482, 0.4936, 0.0433], ["O", "4a", 0.0989, 0.2445, 0.7983], ["O", "4a", 0.1932, 0.1548, 0.1932], ["O", "4a", 0.3059, 0.2461, 0.6056], ["O", "4a", 0.3739, 0.4956, 0.8789]], "relaxed_in": "r²SCAN", "starting_structure": "a calculated one from the Materials Project", "slab": {"atoms": 84, "thickness_A": 20.1, "surface_cell": {"a": 5.02, "b": 10.05, "gamma": 75.5}}}, "values": {"mean_surface_energy_J_per_m2": null, "ionisation_energy_eV": null, "electron_affinity_eV": null}, "ground_state": {"method": "r²SCAN", "program": "dft", "energy_above_hull_meV_per_atom": 0, "magnetic_order": "none"}, "notes_on_the_results": {"notes": ["As cut, the slab has an electric field inside, from a polar cut or from charge that passes between its sides, and it wasn't relaxed. Another termination of this face needn't have one. Such a field tilts a slab's levels, and makes its energy depend on its thickness. So its figures are unreliable, and none is given as a value."], "on_the_method": {"known_error": "None applies, since it gives no value."}}, "run_times": {"this_property": ["The learned potential PET-OMat, first guess at the structure, which DFT may not use (14 atoms): 14 s on 4 vCPUs (Intel Xeon).", "The learned potential PET-OMat, screening and relaxations of candidate slabs, 6 runs (at most 128 atoms): from 2.6 min (1 face) to 9.0 min (12 faces) on 16 vCPUs, summing to 29 min.", "r²SCAN single point, 19 runs: from 9 s (28 atoms, 36 k-points) to 8.8 min (140 atoms, 48 k-points, cell with vacuum) on 16 vCPUs (AMD EPYC), summing to 40 min.", "r²SCAN single point, 7 runs: from 10 s (14 atoms, 60 k-points) to 34 s (42 atoms, 9 k-points, cell with vacuum) on 4 vCPUs (AMD EPYC), summing to 2.1 min.", "r²SCAN single point, 2 runs (14 atoms): 12 s (63 k-points) and 2.4 min (1,232 k-points) on 4 vCPUs (Intel Xeon).", "r²SCAN relaxation in a fixed cell, 2 runs (9 k-points, cell with vacuum): 27 s (42 atoms, 7 steps) and 46 s (70 atoms, 8 steps) on 16 vCPUs (AMD EPYC).", "r²SCAN single point with band energies (70 atoms, 9 k-points, bands at 20 k-points, cell with vacuum): 52 s on 16 vCPUs (AMD EPYC).", "r²SCAN single point with band energies, 2 runs (14 atoms, bands at 1 k-point): 7 s (45 k-points) and 11 s (75 k-points) on 4 vCPUs (AMD EPYC).", "HSE06 single point with band energies (14 atoms, 75 k-points, bands at 1 k-point): 15 s on 16 vCPUs (AMD EPYC).", "HSE06 single point (42 atoms, 4 k-points, cell with vacuum): 33 s on 16 vCPUs (AMD EPYC).", "Together these used 20 vCPU-hours.", "These runs were for 8 cuts of its faces together."]}}